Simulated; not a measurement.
{"case": "La in place of Ni at the interface of NiSi(101) on Si(111)", "method": "The results below are calculated by density functional theory, and not measured. Each follows the name of its functional. The learned potential PET-MAD relaxed 203 starting structures. From its lowest and undistorted sites, r²SCAN in our DFT code (PAW, 500 eV, Gaussian smearing of 0.1 eV) relaxed 20 to 0.02 eV/Å on a shifted 3×3 k-mesh, and gave the listed sites' values on 6×6. The slab has a dipole correction. Its two ends are held, at the distance that PET-MAD's relaxation or else the clean cell gave, unless r²SCAN's stress across it was over 0.3 GPa and so reset that. HSE06, also in our DFT code, ran on the whole cell at r²SCAN's structures. Its value is its difference from r²SCAN on 4×4, added to r²SCAN's. Taking that on 3×3 instead moves the energies and shifts that are given by up to 0.01 eV. For 3 of HSE06's sites our DFT code warned that a state with a gap or unpaired electrons might lie lower, which wasn't pursued. Band edges are the bulk crystal's in the same functional, placed in the cell by the potential at its atoms. For the lower density, only each region's lowest site, and any undistorted rival of a distorted one, were relaxed again by r²SCAN in a wider cell, with spin where they had it and values on 3×3. The meshes leave a change of under about 0.03 eV between the densities unresolved. A site has spin only where a moment is given. Nothing has spin–orbit coupling.", "check_against_measurements": "This method failed its check against measurements: r²SCAN missed 14 segregation and partition energies at silicides and germanides by 0.46 eV (root mean square), against 0.28 eV for guessing zero, though nearly all of those rest on one study each and about half weren't at equilibrium. Its shifts at the lowest site missed 22 measured changes in the effective barrier, mostly at unknown densities of dopant, by 0.26 eV, against 0.29 eV for guessing no change, and had the right sign for only 11 of the 15 that were 0.1 eV or more. No measurement tested the segregation energy from the semiconductor's interior, which site is lowest, the barriers themselves, or any value in HSE06 or at the lower density.", "numerical_checks": "In 24 cases at contacts, r²SCAN single points in VASP came within 0.08 eV of our DFT code's for one segregation energy each and any shift, and a finer k-mesh moved those by up to 0.04 eV. A longer search found no lower site for that energy but for a form of Se in Si that only a dense sheet can take. A slab thinner by a fifth moved four dopants' energies at one contact by up to 0.07 eV from the semiconductor's interior and 0.13 eV from the metal's.", "limits": "This is one ordered interface at 0 K, with one dopant atom in each cell. It has no steps, dislocations, vacancies, clusters or second phases, which can dominate a real sample, and nothing tests whether so much of the dopant would dissolve.", "interface": "Calculated figures here are r²SCAN's, unless another method is named. NiSi (MnP type, space group Pnma, with a = 5.11, b = 3.35 and c = 5.57 Å before straining) is laid with its (101) face on Si(111), and its [1 0 −1] direction along the semiconductor's [1 0 −1]. The semiconductor has r²SCAN's own lattice, and the contact is strained to fit it, by +1.9% along that direction and −0.4% across it. That leaves it under a mean tension of 2.4 GPa, which a relaxed film lacks. That stress lowers a dopant's energy inside the contact by about 0.08 eV for each 5 Å³ that it adds, and does the opposite for one that shrinks the crystal. This orientation was picked because it fits a small cell, and needn't be the one in which a real film grows. The Si ends in a plane of 4 Si. The next plane has 4 Si, and the one over it 4 Ni and 2 Si. At the interface, 3 Si lie off the contact's own sites, and are counted with it. The bonds from the semiconductor to the contact, up to 1.2 times the sum of the covalent radii, are 4 Si–Si of 2.31 to 2.40 Å. The slab has 29 Å of the semiconductor under 15 Å of the contact. The contact's far face is held on the strained crystal's sites, and is bare. Hydrogen closes every bond of the semiconductor's far face. The learned potential PET-MAD searched over where each crystal ends and how the two lie, with single atoms of Ni and Si added or removed, and r²SCAN relaxed 10 of its lowest structures. The lowest of those was taken. Short anneals with that potential then found no lower arrangement of the same atoms. The search may have missed a lower structure, and kept only abrupt ones, so any mixing or further reaction of the two crystals is left out. The structure wasn't compared with a measured one.", "definitions": "The segregation energy is that of the cell with La on the lowest site found at the interface, less that with it on the lowest found in one side's interior, both in place of Ni. It is negative where the dopant prefers the interface, which reaches from about 3.1 Å under the boundary to 3.5 Å over it. The boundary is the height at which Si, below, meets NiSi. The energies in sites count from that lowest site at the interface. Every cell is neutral and has one dopant, so in an interior too the dopants form a sheet. Its carriers can pass to the other side, 1 to 2 nm away, so that reference isn't a bulk crystal's at a set Fermi level. The shift is the doped cell's barrier for electrons less the clean cell's, from the electrostatic potential at the deep atoms of each side, so that it includes any band bending in the first 1 to 2 nm. The barrier for holes changes by as much the other way. A barrier lies between the Fermi level and a band edge of bulk Si, and is negative where the Fermi level is in that band. La was also tried in place of Si or as an interstitial, with DFT only where the potential put that near the lowest. Sites that replace different atoms are compared at the chemical potentials that the crystals Si and NiSi set.", "warnings": ["Some of these results are doubtful; see the notes after them."], "dopant_density_in_1e14_per_cm2": 1.95, "segregation_energy_eV": {"from the interior of NiSi": {"r2SCAN": -3.84, "HSE06": -3.88}}, "electron_barrier_shift_eV": {"r2SCAN": -0.32, "HSE06": -0.34}, "lowest_site_at_the_interface": {"relaxed_in": "r2SCAN", "place": "the interface", "sort": "in place of Ni", "height_over_the_boundary_A": 1.3, "neighbours": "12 Si at 2.87 to 3.61 Å and 2 Ni at 3.27 to 3.68 Å", "replaces_atom": 100, "moved_off_that_site_A": 1.4, "largest_move_of_another_atom_A": 1.4}, "barriers_eV": {"r2SCAN": {"clean": {"for electrons": 0.39, "for holes": 0.39}, "doped": {"for electrons": 0.07, "for holes": 0.71}}, "HSE06": {"clean": {"for electrons": 0.52, "for holes": 0.64}, "doped": {"for electrons": 0.18, "for holes": 0.98}}}, "at_a_lower_density_in_r2SCAN": {"dopant_density_in_1e14_per_cm2": 0.97, "segregation_energy_eV": {"from the interior of NiSi": -4.59}, "electron_barrier_shift_eV": -0.09, "neighbours_at_the_interface": "12 Si at 2.82 to 3.42 Å and 3 Ni at 3.28 to 3.66 Å"}, "over_all_sorts_of_site_in_r2SCAN": {"lowest_sort": {"at the interface": "in place of Ni", "inside NiSi": "in place of Si"}, "segregation_energy_eV": {"from the interior of NiSi": -3.21}, "electron_barrier_shift_eV": -0.32}, "sites": [{"relaxed_in": "r2SCAN", "place": "the interface", "sort": "as an interstitial", "height_over_the_boundary_A": 0.4, "neighbours": "11 Si at 2.84 to 3.49 Å and 2 Ni at 2.94 to 3.20 Å", "largest_move_of_another_atom_A": 0.6, "counts_as_the_interface": true, "energy_eV": {"r2SCAN": 0.02}, "electron_barrier_shift_eV": {"r2SCAN": -0.38}}, {"relaxed_in": "r2SCAN", "place": "the interface", "sort": "in place of Ni", "height_over_the_boundary_A": 1.3, "neighbours": "12 Si at 2.87 to 3.61 Å and 2 Ni at 3.27 to 3.68 Å", "replaces_atom": 100, "moved_off_that_site_A": 1.4, "largest_move_of_another_atom_A": 1.4, "counts_as_the_interface": true, "energy_eV": {"r2SCAN": 0.0, "HSE06": 0.0}, "electron_barrier_shift_eV": {"r2SCAN": -0.32, "HSE06": -0.34}}, {"relaxed_in": "r2SCAN", "place": "the second atomic layer of NiSi", "sort": "in place of Ni", "height_over_the_boundary_A": 1.4, "neighbours": "12 Si at 2.97 to 3.73 Å and 2 Ni at 3.29 to 3.75 Å", "replaces_atom": 88, "moved_off_that_site_A": 1.2, "largest_move_of_another_atom_A": 1.4, "counts_as_the_interface": true, "energy_eV": {"r2SCAN": 0.29}, "electron_barrier_shift_eV": {"r2SCAN": -0.31}}, {"relaxed_in": "r2SCAN", "place": "the interface", "sort": "in place of Ni", "height_over_the_boundary_A": 1.5, "neighbours": "11 Si at 2.71 to 3.55 Å and 5 Ni at 3.30 to 3.61 Å", "replaces_atom": 87, "moved_off_that_site_A": 1.4, "largest_move_of_another_atom_A": 2.3, "counts_as_the_interface": true, "energy_eV": {"r2SCAN": 0.14, "HSE06": 0.03}, "electron_barrier_shift_eV": {"r2SCAN": -0.27, "HSE06": -0.29}}, {"relaxed_in": "r2SCAN", "place": "the second atomic layer of NiSi", "sort": "in place of Ni", "height_over_the_boundary_A": 1.6, "neighbours": "11 Si at 2.78 to 3.51 Å and 5 Ni at 3.43 to 3.68 Å", "replaces_atom": 100, "moved_off_that_site_A": 1.2, "largest_move_of_another_atom_A": 1.1, "counts_as_the_interface": true, "energy_eV": {"r2SCAN": 0.32}, "electron_barrier_shift_eV": {"r2SCAN": -0.03}}, {"relaxed_in": "r2SCAN", "place": "the interior of NiSi", "sort": "in place of Ni", "height_over_the_boundary_A": 8.5, "neighbours": "7 Ni at 2.60 to 3.61 Å and 11 Si at 2.79 to 3.44 Å", "replaces_atom": 116, "moved_off_that_site_A": 1.2, "largest_move_of_another_atom_A": 1.8, "counts_as_the_interface": false, "energy_eV": {"r2SCAN": 3.84}}, {"relaxed_in": "r2SCAN", "place": "the interior of NiSi", "sort": "in place of Ni", "height_over_the_boundary_A": 8.5, "neighbours": "8 Ni at 2.62 to 3.56 Å and 9 Si at 2.90 to 3.48 Å", "replaces_atom": 116, "moved_off_that_site_A": 1.0, "largest_move_of_another_atom_A": 1.8, "counts_as_the_interface": false, "energy_eV": {"r2SCAN": 3.84, "HSE06": 3.88}}, {"relaxed_in": "r2SCAN", "place": "the interior of NiSi", "sort": "in place of Si", "height_over_the_boundary_A": 8.6, "neighbours": "7 Ni at 2.62 to 3.24 Å and 10 Si at 2.96 to 3.46 Å", "replaces_atom": 117, "counts_as_the_interface": false, "energy_eV": {"r2SCAN": 3.31}}, {"relaxed_in": "r2SCAN", "place": "the interior of NiSi", "sort": "in place of Si", "height_over_the_boundary_A": 9.9, "neighbours": "7 Ni at 2.62 to 3.24 Å and 10 Si at 2.97 to 3.52 Å", "replaces_atom": 124, "counts_as_the_interface": false, "energy_eV": {"r2SCAN": 3.21}}], "change_in_an_electrons_potential_energy": {"about": "In r²SCAN, with the dopant on that lowest site: the median over the other atoms in slices of 4 Å, against the deep atoms of Si.", "height_over_the_boundary_A": [-30, -27, -23, -18, -14, -10, -6, -2, 2, 6, 10, 14, 16], "eV": [0.0, 0.0, 0.0, 0.0, 0.0, -0.01, -0.02, -0.02, 0.47, 0.34, 0.32, 0.32, 0.32]}, "structures": {"about": "Cartesian positions in Å, both relaxed in r²SCAN. The doped one has the lowest site at the interface, and began from PET-MAD's relaxed structure. Atoms count from 1.", "cell": [[0.0, 6.6678, 0.0], [-7.6993, 0.0, 0.0], [0.0, 0.0, 60.8106]], "boundary_z": 38.18, "held_atoms": [1, 2, 8, 9, 15, 16, 22, 23, 29, 30, 31, 32, 126, 127, 128, 129, 130, 131, 132, 133, 145, 146, 147, 148, 149, 150, 151, 152], "clean": ["Si -5.764 3.333 7.995", "Si -3.839 4.444 8.755", "Si -3.841 4.445 11.110", "Si -1.916 5.556 11.897", "Si -1.918 5.556 14.254", "Si -7.692 6.667 15.041", "Si -7.694 6.668 17.399", "Si -7.689 6.666 7.995", "Si -5.764 1.110 8.755", "Si -5.766 1.111 11.110", "Si -3.841 2.222 11.897", "Si -3.843 2.222 14.254", "Si -1.918 3.333 15.040", "Si -1.919 3.334 17.398", "Si -1.914 3.333 7.995", "Si -7.689 4.444 8.755", "Si -7.691 4.445 11.110", "Si -5.766 5.556 11.897", "Si -5.767 5.556 14.254", "Si -3.843 6.667 15.041", "Si -3.844 6.668 17.399", "Si -3.839 6.666 7.995", "Si -1.914 1.110 8.755", "Si -1.916 1.111 11.110", "Si -7.691 2.222 11.897", "Si -7.692 2.222 14.254", "Si -5.768 3.333 15.040", "Si -5.769 3.334 17.398", "H -5.764 3.333 6.500", "H -7.689 6.666 6.500", "H -1.914 3.333 6.500", "H -3.839 6.666 6.500", "Si -5.769 1.111 18.185", "Si -5.771 1.112 20.543", "Si -3.846 2.223 21.330", "Si -3.848 2.224 23.688", "Si -1.924 3.335 24.477", "Si -1.927 3.335 26.836", "Si -7.701 4.447 27.620", "Si -7.705 4.447 29.979", "Si -5.787 5.563 30.772", "Si -7.694 4.445 18.184", "Si -7.695 4.445 20.542", "Si -5.770 5.556 21.327", "Si -5.771 5.556 23.684", "Si -3.848 6.668 24.470", "Si -3.850 6.668 26.827", "Si -1.921 1.106 27.607", "Si -1.919 1.102 29.961", "Si -7.706 2.220 30.753", "Si -1.919 1.111 18.186", "Si -1.921 1.112 20.544", "Si -7.696 2.223 21.331", "Si -7.697 2.224 23.690", "Si -5.772 3.335 24.477", "Si -5.774 3.337 26.837", "Si -3.850 4.451 27.625", "Si -3.853 4.455 29.987", "Si -1.925 5.557 30.784", "Si -3.844 4.445 18.184", "Si -3.845 4.445 20.541", "Si -1.921 5.556 21.329", "Si -1.922 5.557 23.686", "Si -7.695 6.667 24.469", "Si -7.695 6.666 26.825", "Si -5.773 1.112 27.617", "Si -5.773 1.114 29.975", "Si -3.835 2.222 30.738", "Si -5.798 5.563 33.134", "Si -3.870 0.010 33.894", "Si -3.900 0.019 36.244", "Si -2.466 1.166 39.442", "Si -7.708 2.221 33.108", "Si -5.756 3.308 33.832", "Si -5.720 3.309 36.163", "Si -3.847 4.466 37.010", "Si -4.459 4.518 39.267", "Si -1.931 5.559 33.153", "Si -0.018 0.022 33.955", "Si -0.022 0.046 36.338", "Si -5.736 1.171 39.537", "Si -3.822 2.220 33.085", "Si -1.918 3.331 33.937", "Si -1.917 3.329 36.315", "Si -7.625 4.435 36.931", "Si -6.796 4.504 39.088", "Ni -0.251 4.511 40.892", "Ni -4.119 6.390 40.586", "Ni -2.935 6.154 42.953", "Ni -6.649 4.504 42.990", "Si -1.287 4.507 42.937", "Si -6.411 6.209 41.332", "Si -1.841 6.068 40.905", "Si -4.433 4.504 42.044", "Ni -4.482 4.506 44.382", "Ni -0.663 6.203 44.421", "Si -2.921 6.168 45.222", "Si -6.087 6.167 44.586", "Si -0.969 4.506 45.960", "Ni -0.275 1.161 40.704", "Ni -4.120 2.625 40.572", "Ni -2.932 2.857 42.950", "Ni -6.735 1.175 43.041", "Si -1.319 1.171 42.796", "Si -6.422 2.802 41.316", "Si -1.830 2.938 40.898", "Si -4.513 1.179 42.290", "Ni -4.459 1.173 44.488", "Ni -0.663 2.810 44.419", "Si -2.919 2.846 45.221", "Si -6.087 2.845 44.589", "Si -0.984 1.173 45.986", "Si -5.783 1.142 37.133", "Si -2.011 1.109 37.122", "Ni -7.106 6.168 46.731", "Ni -3.223 4.506 46.779", "Si -5.490 4.506 46.557", "Ni -0.964 4.506 48.223", "Ni -4.854 6.166 48.154", "Ni -3.620 6.172 50.486", "Ni -7.413 4.506 50.539", "Si -1.994 4.506 50.356", "Si -7.100 6.171 48.990", "Si -2.577 6.169 48.375", "Si -5.177 4.506 49.728", "Ni -5.131 4.506 51.980", "Ni -1.325 6.173 51.924", "Ni -0.077 6.173 54.255", "Ni -3.883 4.506 54.311", "Si -6.162 4.506 54.104", "Si -3.571 6.173 52.748", "Si -6.744 6.173 52.130", "Si -1.636 4.506 53.486", "Ni -7.107 2.845 46.732", "Ni -3.230 1.173 46.799", "Si -5.508 1.172 46.588", "Ni -0.968 1.173 48.227", "Ni -4.854 2.846 48.154", "Ni -3.620 2.840 50.486", "Ni -7.413 1.172 50.532", "Si -1.996 1.172 50.365", "Si -7.100 2.842 48.990", "Si -2.577 2.843 48.376", "Si -5.171 1.172 49.724", "Ni -5.131 1.172 51.980", "Ni -1.325 2.839 51.924", "Ni -0.077 2.839 54.255", "Ni -3.883 1.172 54.311", "Si -6.162 1.172 54.104", "Si -3.571 2.839 52.748", "Si -6.744 2.839 52.130", "Si -1.636 1.172 53.486"], "doped": ["Si -5.764 3.333 7.740", "Si -3.839 4.444 8.500", "Si -3.853 4.479 10.855", "Si -1.930 5.594 11.642", "Si -1.942 5.623 13.999", "Si -7.718 6.738 14.785", "Si -7.730 6.767 17.143", "Si -7.689 6.666 7.740", "Si -5.764 1.110 8.499", "Si -5.778 1.145 10.854", "Si -3.855 2.260 11.641", "Si -3.867 2.289 13.998", "Si -1.943 3.404 14.785", "Si -1.955 3.432 17.142", "Si -1.914 3.333 7.740", "Si -7.689 4.444 8.500", "Si -7.703 4.479 10.855", "Si -5.780 5.595 11.642", "Si -5.791 5.623 13.999", "Si -3.868 6.738 14.786", "Si -3.880 6.767 17.144", "Si -3.839 6.666 7.740", "Si -1.914 1.110 8.499", "Si -1.928 1.145 10.854", "Si -7.705 2.260 11.641", "Si -7.716 2.289 13.998", "Si -5.793 3.404 14.785", "Si -5.805 3.433 17.142", "H -5.764 3.333 6.245", "H -7.689 6.666 6.245", "H -1.914 3.333 6.245", "H -3.839 6.666 6.245", "Si -5.807 1.215 17.930", "Si -5.819 1.244 20.288", "Si -3.895 2.358 21.074", "Si -3.907 2.388 23.432", "Si -1.986 3.502 24.224", "Si -1.999 3.531 26.584", "Si -7.773 4.645 27.365", "Si -7.785 4.671 29.724", "Si -5.876 5.810 30.510", "Si -7.732 4.547 17.929", "Si -7.743 4.576 20.286", "Si -5.820 5.691 21.070", "Si -5.831 5.720 23.426", "Si -3.910 6.835 24.214", "Si -3.923 6.864 26.570", "Si -1.995 1.303 27.351", "Si -2.005 1.324 29.704", "Si -7.798 2.446 30.500", "Si -1.957 1.214 17.930", "Si -1.968 1.243 20.289", "Si -7.745 2.359 21.077", "Si -7.757 2.388 23.436", "Si -5.832 3.505 24.220", "Si -5.843 3.536 26.578", "Si -3.923 4.654 27.376", "Si -3.935 4.687 29.740", "Si -1.998 5.783 30.536", "Si -3.881 4.548 17.928", "Si -3.893 4.576 20.285", "Si -1.970 5.691 21.073", "Si -1.982 5.720 23.431", "Si -7.757 6.834 24.213", "Si -7.767 6.861 26.569", "Si -5.848 1.316 27.355", "Si -5.861 1.350 29.711", "Si -3.920 2.453 30.477", "Si -5.896 5.851 32.870", "Si -3.944 0.271 33.617", "Si -3.951 0.265 35.955", "Si -2.919 1.181 39.407", "Si -7.822 2.481 32.858", "Si -5.866 3.598 33.516", "Si -5.854 3.642 35.818", "Si -3.994 4.737 36.760", "Si -4.662 4.818 39.010", "Si -2.011 5.802 32.909", "Si -0.119 0.296 33.737", "Si -0.153 0.332 36.150", "Si -5.408 2.517 38.874", "Si -3.921 2.481 32.821", "Si -2.031 3.576 33.717", "Si -2.050 3.583 36.109", "Si -7.754 4.694 36.730", "Si -7.029 4.257 38.888", "Ni -0.246 4.483 40.868", "Ni -4.154 6.216 40.670", "Ni -2.921 6.170 42.996", "Ni -6.707 4.389 43.101", "Si -1.317 4.452 42.924", "Si -6.297 6.015 41.627", "Si -1.923 6.013 40.947", "Si -4.392 4.461 42.190", "Ni -4.440 4.460 44.457", "Ni -0.644 6.196 44.384", "Si -2.894 6.154 45.237", "Si -6.069 6.140 44.582", "Si -0.936 4.480 45.927", "La 0.108 0.739 39.443", "Ni -4.082 2.833 40.617", "Ni -2.891 2.761 42.957", "Ni -6.685 1.179 42.983", "Si -1.214 1.115 42.584", "Si -6.335 2.848 41.390", "Si -1.784 2.809 40.856", "Si -4.484 1.182 42.218", "Ni -4.440 1.130 44.462", "Ni -0.645 2.750 44.394", "Si -2.877 2.788 45.216", "Si -6.054 2.781 44.639", "Si -0.967 1.140 45.982", "Si -5.796 1.473 36.741", "Si -2.184 1.378 37.030", "Ni -7.094 6.141 46.721", "Ni -3.190 4.470 46.773", "Si -5.475 4.480 46.573", "Ni -0.957 4.485 48.206", "Ni -4.839 6.148 48.158", "Ni -3.613 6.161 50.484", "Ni -7.407 4.500 50.537", "Si -1.985 4.497 50.356", "Si -7.094 6.157 48.984", "Si -2.562 6.144 48.381", "Si -5.168 4.491 49.730", "Ni -5.131 4.506 51.980", "Ni -1.325 6.173 51.924", "Ni -0.077 6.173 54.255", "Ni -3.883 4.506 54.311", "Si -6.162 4.506 54.104", "Si -3.571 6.173 52.748", "Si -6.744 6.173 52.130", "Si -1.636 4.506 53.486", "Ni -7.100 2.813 46.734", "Ni -3.209 1.146 46.811", "Si -5.484 1.141 46.588", "Ni -0.955 1.153 48.227", "Ni -4.841 2.824 48.161", "Ni -3.611 2.829 50.486", "Ni -7.408 1.162 50.535", "Si -1.989 1.163 50.365", "Si -7.095 2.828 48.992", "Si -2.564 2.822 48.381", "Si -5.167 1.157 49.727", "Ni -5.131 1.172 51.980", "Ni -1.325 2.839 51.924", "Ni -0.077 2.839 54.255", "Ni -3.883 1.172 54.311", "Si -6.162 1.172 54.104", "Si -3.571 2.839 52.748", "Si -6.744 2.839 52.130", "Si -1.636 1.172 53.486"]}, "notes_on_the_results": {"warnings": ["On some of the other sites r²SCAN's Fermi level reaches a band edge, which limits their shifts.", "Inside NiSi, r²SCAN puts La 0.63 eV lower in place of Si, so the main value from there isn't counted from its lowest site.", "In r²SCAN the segregation energy from NiSi changes by −0.75 eV at the lower density, so the main value isn't a lone dopant's."]}, "run_times": ["r²SCAN relaxation in our DFT code, 51 runs (152 to 304 atoms): 129 to 842 s each on 16 vCPUs (AMD EPYC, Intel Xeon).", "search of the dopant's sites with the learned potential PET-MAD (152 atoms): 772 s on 16 vCPUs (Intel Xeon).", "r²SCAN single point in our DFT code, 23 runs (2 to 304 atoms): 3 to 624 s each on 16 vCPUs (AMD EPYC).", "HSE06 single point in our DFT code, 8 runs (152 atoms): 262 to 513 s each on 32 vCPUs (AMD EPYC).", "r²SCAN band edges of a bulk crystal in our DFT code, 2 runs (2 atoms): 5 s each on 16 vCPUs (AMD EPYC).", "HSE06 band edges of a bulk crystal in our DFT code (2 atoms): 7 s on 16 vCPUs (AMD EPYC)."]}